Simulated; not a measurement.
{"formula": "BaPdTe", "space_group": "I4_1md", "property": "dielectric response", "method": {"name": "r²SCAN perturbation theory for the field, and r²SCAN+rVV10 finite displacements for the vibrations, at 0 K", "program": "dft", "known_error": "In our tests against measurements, in r²SCAN, electronic permittivities over 5, in transition metals' compounds, were typically 16% too high (12 crystals), and static ones under 20 in those compounds were 13% off (10, mostly measured at room temperature)."}, "notes": ["In our tests on crystals that have gaps under 1.5 eV and no Pb or Bi, the electronic permittivity was up to 40% off.", "The indices and the reflectance, at normal incidence, hold well below the gap and above the vibrations, and the polarisability is by Clausius and Mossotti's relation. A single permittivity is a mean over directions, and the single index and the reflectance follow from the mean electronic permittivity. The principal indices are listed lowest first, and the birefringence is their spread.", "Tensors have x along a and y in the plane of a and b, and a Born tensor is that of the atom at its site's listed position, with a row for each direction of the field.", "The listed frequencies are harmonic, at Γ and transverse, with each degenerate set given once. Stability away from Γ wasn't calculated.", "The static permittivity is for a cell that keeps its shape, so it leaves out any part from a piezoelectric strain.", "The values leave out spin–orbit coupling.", "The remaining notes are on the crystal's structure and ground state.", "Without spin–orbit coupling, a narrow gap in r²SCAN+rVV10 of a compound of Sb, Te, Hg or Tl can be too wide as well as too narrow."], "caution": "Some of these results are doubtful; see the notes after them.", "structure": {"cell": {"a": 4.625, "c": 16.292}, "sites": [["Ba", "4a", 0, 0, 0], ["Pd", "4a", 0, 0, 0.4178], ["Te", "4a", 0, 0, 0.584]], "relaxed_in": "r²SCAN+rVV10", "starting_structure": "a calculated one from the Alexandria database"}, "values": {"static_permittivity": 16.6, "electronic_permittivity": 10.7, "ionic_permittivity": 5.94, "refractive_index": 3.27, "principal_refractive_indices": [3.145, 3.145, 3.508], "birefringence": 0.363, "reflectance_below_the_gap": 0.283, "electronic_polarisability_Å3_per_formula_unit": 15.9, "static_permittivity_tensor": [[16.4, 0, 0], [0, 16.4, 0], [0, 0, 17.1]], "electronic_permittivity_tensor": [[9.89, 0, 0], [0, 9.89, 0], [0, 0, 12.3]], "born_charges_e": [{"site": "Ba", "mean": 2.77, "tensor": [[2.81, 0, 0], [0, 3.08, 0], [0, 0, 2.41]]}, {"site": "Pd", "mean": -0.95, "tensor": [[-0.75, 0, 0], [0, -1.45, 0], [0, 0, -0.65]]}, {"site": "Te", "mean": -1.82, "tensor": [[-2.03, 0, 0], [0, -1.66, 0], [0, 0, -1.76]]}], "infrared_active_frequencies_cm-1": [49, 66, 84, 86, 102, 152, 161], "permittivity_that_each_adds": [0.67, 0.16, 0.35, 1.49, 3.13, 0.09, 0.05], "other_optical_frequencies_cm-1": [97, 106, 155], "highest_polar_longitudinal_frequency_cm-1": 162}, "ground_state": {"method": "r²SCAN+rVV10", "program": "dft", "energy_above_hull_meV_per_atom": 60, "magnetic_order": "none"}, "notes_on_the_results": {"notes": ["The least direct gap is only 0.60 eV in r²SCAN+rVV10, whose gaps are usually too narrow, so the electronic permittivity and the figures that grow with it may be too large. In our tests r²SCAN's ε∞ was 7% above measurement in GaAs, but 29% in Cu₂O, whose band edge has d states.", "Of the 5.94 that the ions add to the mean permittivity, 3.13 comes from the vibration at 102 cm⁻¹ (kinetic energy 51% Ba and 45% Te), 1.49 from that at 86 cm⁻¹ (61% Ba, 29% Pd and 10% Te) and 0.67 from that at 49 cm⁻¹ (48% Te, 30% Ba and 22% Pd). The polar vibrations' mean frequency, weighted by what each adds and taken over inverse squares, is 83 cm⁻¹.", "The lowest optical vibration's kinetic energy is 48% Te, 30% Ba and 22% Pd, and the highest one's 58% Te and 40% Pd.", "The remaining notes are on the crystal's structure and ground state.", "Another structure of this formula, one from Alexandria in space group P6_3/mmc, lies 11 meV per atom below the crystal."]}, "run_times": {"this_property": ["r²SCAN+rVV10 finite-difference Γ-point phonons with their ground state (6 atoms, 243 k-points): 31 s on 16 vCPUs (AMD EPYC).", "r²SCAN DFPT permittivity and Born charges with their ground state (6 atoms, 243 k-points, further k-points of its own for the field's response): 34 s on 16 vCPUs (AMD EPYC).", "Together these used 17 vCPU-minutes."]}}